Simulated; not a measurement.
{"formula": "ScNb2Pt9", "space_group": "P4/mmm", "property": "orbital make-up of the electronic states", "method": {"name": "r²SCAN, with Löwdin's projections of the states", "program": "our DFT code", "known_error": "In our tests on 61 crystals, our DFT code and VASP agreed within 0.05 eV on a centre and 1 point on a share nine times in ten, but another choice of orbitals often changes a share by 10 to 60% of itself, and typically moves a centre by 0.1 eV, or by 0.3 for an early metal's d and 0.7 for a metal's p."}, "notes": ["Our DFT code projects the states on free atoms' orbitals, made orthogonal by Löwdin's method, and our own script averages over energy, so counts and shares are approximate.", "A shell's centre is the mean energy of the middle 80% of its filled states, over all its element's atoms, and its marks are the means around their 10% and 90% points. Its count includes its share of the bonds, so a formally empty shell has one too.", "Energies are from the Fermi level, and states are counted down to −12 eV, or −17 for Sc 3d and Nb 4d. A shell may have gaps between its marks, so its centre is a mean and needn't be a level. Weight in a distant band can pull a mark far out, and the centre too.", "Densities of states are of both spins, and are converged to about 5%, except beside narrow peaks and in dips. Those at the Fermi level are averaged over about 0.1 eV, so beside a steep edge they take in its tail.", "The rest of the states lies in shells that aren't named, such as most elements' outer s, or in no orbital, as between the atoms. Most metals' empty p shells aren't projected on, so their neighbours' counts and shares take in part of that weight.", "The d shell of Sc is wide enough to take in part of the neighbours' states, so its weight in the filled states and at the Fermi level can be too high.", "These states are calculated without spin–orbit coupling, which would split Pt 5d."], "values": {"filled_shells": {"Sc 3d": {"electrons_per_atom": 1.8, "centre_eV": -3.93, "lower_mark_eV": -6.7, "upper_mark_eV": -1.7}, "Nb 4d": {"electrons_per_atom": 4.1, "centre_eV": -4.3, "lower_mark_eV": -7.2, "upper_mark_eV": -1.0}, "Pt 5d": {"electrons_per_atom": 8.9, "centre_eV": -4.34, "lower_mark_eV": -6.7, "upper_mark_eV": -1.9}}, "states_at_the_fermi_level_per_eV_per_atom": 0.63, "mean_states_per_eV_per_atom_in_ranges_from_the_fermi_level": {"−1.5 to 0 eV": 0.4, "−0.3 to 0 eV": 0.3, "0 to 0.3 eV": 1.14, "0 to 1.5 eV": 1.15}, "shares_at_the_fermi_level_percent": {"Nb 4d": 56, "Pt 5d": 32, "Sc 3d": 2, "the rest": 10}, "states_at_the_fermi_level_per_eV_per_atom_of_its_element": {"Sc 3d": 0.17, "Nb 4d": 2.13, "Pt 5d": 0.27}}, "structure": {"cell": {"a": 3.966, "c": 11.996}, "sites": [["Sc", "1a", 0, 0, 0], ["Nb", "2g", 0, 0, 0.3301], ["Pt", "1c", 0.5, 0.5, 0], ["Pt", "2e", 0, 0.5, 0.5], ["Pt", "2h", 0.5, 0.5, 0.3359], ["Pt", "4i", 0, 0.5, 0.1708]], "relaxed_in": "r²SCAN", "starting_structure": "a calculated one from the Alexandria database"}, "ground_state": {"method": "r²SCAN", "program": "our DFT code", "energy_above_hull_meV_per_atom": 56, "magnetic_order": "none"}, "notes_on_the_results": {"notes": ["Within 1.5 eV of the Fermi level the density of states, per eV and atom and averaged over about 0.1 eV, is highest (1.44) at +0.35 eV. Within 1.5 eV of the Fermi level it is lowest (0.13) at −0.35 eV."]}, "run_times": {"this_property": ["Our DFT code, r²SCAN single point with density of states (12 atoms, 243 k-points, 1,734-point k-mesh for the density of states): 37 s on 16 vCPUs (Intel Xeon)."]}}